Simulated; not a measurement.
{"formula": "Cs5P5Se12", "space_group": "P-4", "property": "relaxed structure and ground state", "method": {"name": "RPBE", "program": "dft", "in_general": "The crystal is relaxed with density functional theory in a plane-wave PAW code, using RPBE, a GGA functional, with spin. DFT starts from a learned potential's guess (PET-MAD or PET-OMat) where that lies near the starting structure, and from the starting structure too where the guess goes far. A few collinear magnetic orders are tried wherever a moment survives, and the relaxation keeps the starting symmetry unless such an order lowers it. All this is at 0 K, for perfectly ordered crystals, without zero-point energy, spin–orbit coupling, a Hubbard U or long-range dispersion forces."}, "values": {"volume_Å3_per_atom": 41.06, "density_g_per_cm3": 3.25, "formation_energy_eV_per_atom": -0.599, "band_gap_eV": 1.66, "least_direct_gap_eV": 1.73, "magnetic_order": "none"}, "structure": {"cell": {"a": 14.905, "c": 8.133}, "sites": [["Cs", "2e", 0, 0, 0.2489], ["Cs", "4h", 0.0337, 0.3165, 0.2537], ["Cs", "4h", 0.3063, 0.3436, 0.7191], ["P", "2g", 0, 0.5, 0.7382], ["P", "4h", 0.1086, 0.7385, 0.743], ["P", "4h", 0.1943, 0.6065, 0.7292], ["Se", "4h", 0.03, 0.3215, 0.736], ["Se", "4h", 0.1198, 0.5191, 0.9246], ["Se", "4h", 0.1417, 0.8183, 0.5237], ["Se", "4h", 0.1386, 0.8081, 0.9739], ["Se", "4h", 0.1692, 0.5435, 0.4912], ["Se", "4h", 0.3322, 0.6229, 0.8034]], "relaxed_in": "RPBE", "starting_structure": "a measured one from the Crystallography Open Database", "before_relaxation": {"space_group": "P-4", "cell": {"a": 13.968, "c": 7.546}, "sites": [["Cs", "2e", 0, 0, 0.2477], ["Cs", "4h", 0.0355, 0.324, 0.2544], ["Cs", "4h", 0.3124, 0.3453, 0.7288], ["P", "2g", 0, 0.5, 0.754], ["P", "4h", 0.1125, 0.7436, 0.7463], ["P", "4h", 0.1994, 0.6076, 0.7322], ["Se", "4h", 0.0355, 0.3129, 0.7479], ["Se", "4h", 0.1275, 0.5222, 0.9526], ["Se", "4h", 0.1473, 0.822, 0.5089], ["Se", "4h", 0.1492, 0.8144, 0.991], ["Se", "4h", 0.1651, 0.5356, 0.4867], ["Se", "4h", 0.3466, 0.6302, 0.7868]]}}, "measured": ["Measured at 292 K: a = 13.968 Å and c = 7.546 Å (Chung et al., Chemical Communications, 2007; COD 7102351). The relaxed volume is 22.7% larger. In the measured cell, the relaxed fractional coordinates put every atom within 0.26 Å of its measured place. One P atom's nearest P in the measured crystal lies at 2.26 Å, and in the relaxed one those two lie 2.35 Å apart. Either the calculation or the measurement may be at fault, since published coordinates are often much less sure than the cell."], "notes_on_the_results": {"notes": ["Relaxed Cs₅P₅Se₁₂: space group P-4, 44 atoms in the primitive cell, 41.06 Å³ per atom, 3.25 g/cm³", "Neighbours: Cs1 has 8 Se at 3.90 to 4.18 Å and 2 Cs at 4.05 and 4.08 Å [distorted CsSe₈ cube; 2 more Se at 4.81 Å]. Cs2 has 10 Se at 3.86 to 4.39 Å [1 more Se at 5.15 Å]. Cs3 has 9 Se at 3.83 to 4.38 Å [1 more Se at 5.13 Å]. P1 has 4 Se (2 at 2.36 and 2 at 2.70 Å, the nearest two 100° apart). P2 and P3 have 3 Se at 2.16 to 2.34 Å and 1 P at 2.35 Å. Se1 has 2 P at 2.25 and 2.70 Å (104° apart) and 3 Cs (1 at 3.92, 1 at 4.13 and 1 at 4.21 Å). Se2 has 2 P at 2.34 and 2.36 Å (89° apart) and 3 Cs (1 at 4.17, 1 at 4.23 and 1 at 4.29 Å). Se3 and Se4 have 1 P at 2.19 to 2.20 Å and 5 Cs at 3.86 to 4.30 Å. Se5 has 1 P at 2.18 Å and 4 Cs at 3.83 to 4.39 Å. Se6 has 1 P at 2.16 Å and 3 Cs (1 at 4.03, 1 at 4.24 and 1 at 4.38 Å). The shortest Cs–P distance is 4.22 Å.", "Formation energy: −0.599 eV per atom, from bcc Cs (space group Im-3m), black P (space group Cmce; measured enthalpies usually start from red P or else from white P, which lies higher) and trigonal Se (space group P3_121).", "Magnetism: no moments survive from a start with parallel spins.", "Band gap (RPBE): 1.66 eV, indirect, from Γ to M. At their nearest, the two edges' k-points lie 0.30 Å⁻¹ apart. The least direct gap is 1.73 eV, at M."]}, "run_times": {"this_calculation": ["The learned potential PET-MAD, first guess at the structure, which DFT may not use (44 atoms): 14 s on 4 vCPUs (AMD EPYC).", "RPBE single point (44 atoms, 8 k-points, spin-polarised): 6.3 min on 4 vCPUs (Intel Xeon).", "RPBE relaxation, 3 runs (44 atoms): from 40 s (24 k-points, 2 steps) to 2.2 min (8 k-points, 6 steps) on 16 vCPUs, summing to 4.1 min.", "RPBE single point with band energies, 2 runs (44 atoms, 8 k-points): 75 s (bands at 10 k-points) and 88 s (bands at 47 k-points) on 16 vCPUs.", "Together these used 2.3 vCPU-hours."]}}